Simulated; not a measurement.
{"formula": "NiPd2Se4", "space_group": "C2/m", "property": "Bader charges", "method": {"name": "r²SCAN, with Bader's analysis of the density", "program": "our DFT code", "known_error": "In our tests on over 100 crystals, our DFT code's and VASP's mean charges of an element differed by 0.01 e in the median, and by about 0.3 e at most, in perchlorates, where our DFT code's match a calculation with all the electrons."}, "notes": ["Sites are numbered by element in the order of the structure's list, and are given only where an element's atoms differ by 0.05 e or more.", "A Bader charge is not an oxidation state: in a salt it's usually smaller, and in an alloy it also counts how the atoms share the space.", "Our own script averages the atoms' charges, and gives any maximum of the density on a bond between two like atoms of a non-metal or metalloid to those atoms.", "Electrons between the atoms, as in an electride, count as an atom's unless the density has a maximum there."], "caution": "The crystal's structure or ground state is in some doubt; see the notes after the results.", "values": {"mean_charges_e": {"Ni": 0.47, "Pd": 0.25, "Se": -0.24}, "charges_of_unlike_sites_e": {"Se1": -0.21, "Se2": -0.28}, "mean_basin_volumes_Å3": {"Ni": 10.9, "Pd": 16.0, "Se": 21.5}}, "structure": {"cell": {"a": 12.374, "b": 3.776, "c": 6.389, "beta": 120.41}, "sites": [["Ni", "2a", 0, 0, 0], ["Pd", "4i", 0.2637, 0, 0.2831], ["Se", "4i", 0.1073, 0, 0.4392], ["Se", "4i", 0.3713, 0, 0.0237]], "relaxed_in": "r²SCAN", "starting_structure": "a calculated one from the Alexandria database"}, "ground_state": {"method": "r²SCAN", "program": "our DFT code", "energy_above_hull_meV_per_atom": 69, "magnetic_order": "none", "kind_of_order_is_decided_in_this_method": false}, "notes_on_the_results": {"notes": ["The remaining notes are on the crystal's structure and ground state.", "Another structure of this formula, one from Alexandria in space group Imma, lies 42 meV per atom below the crystal.", "The magnetic order is undecided, since the lowest states are too close to rank with confidence."]}, "run_times": {"this_property": ["Our DFT code, r²SCAN single point with Bader charges (7 atoms, 768 k-points): 14 s on 16 vCPUs (AMD EPYC)."]}}